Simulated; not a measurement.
{"formula": "CsAgOsCl6", "space_group": "C2", "property": "band gap", "method": {"name": "HSE06, without phonons or spin–orbit coupling", "program": "dft", "known_error": "In our one test on a magnet of a 4d or 5d metal HSE06's gap was about 2 eV wider than the measured one, and in 44 magnetic insulators of 3d metals it missed by 0.7 eV on average."}, "notes": ["Whether the gap is direct is judged in the zone of the magnetic cell, which is 4 times as large as the crystal's primitive cell and folds its bands.", "Spin–orbit coupling, which is left out, may change this gap.", "The remaining notes are on the crystal's structure and ground state.", "The magnetic orders were compared without spin–orbit coupling, which is strong on Os, and can change which is lowest.", "r²SCAN+rVV10 can choose the wrong magnetic order, or give one to a crystal that really has none."], "caution": "The crystal's structure or ground state is in some doubt; see the notes after the results.", "structure": {"cell": {"a": 7.003, "b": 10.964, "c": 7.388, "beta": 92.65}, "sites": [["Cs", "2a", 0, 0, 0], ["Ag", "2b", 0, 0.6971, 0.5], ["Os", "2b", 0, 0.3334, 0.5], ["Cl", "4c", 0.1516, 0.4866, 0.6701], ["Cl", "4c", 0.1681, 0.1877, 0.6734], ["Cl", "4c", 0.2466, 0.3258, 0.294]], "relaxed_in": "r²SCAN+rVV10", "starting_structure": "a calculated one from the Alexandria database"}, "values": {"band_gap_eV": 1.58, "gap_type": "direct", "least_direct_gap_eV": 1.58, "band_gap_with_spin_orbit_eV": null}, "ground_state": {"method": "r²SCAN+rVV10", "program": "dft", "energy_above_hull_meV_per_atom": 81, "band_gap_eV": 0.45, "band_gap_with_spin_orbit_eV": 0.39, "magnetic_order": "antiferromagnetic"}, "notes_on_the_results": {"notes": ["HSE06 with spin–orbit coupling isn't set up here for magnets. The change that the coupling makes in r²SCAN+rVV10 would leave a gap of 1.52 eV, but what it does to this partly filled shell there needn't hold in HSE06.", "The remaining notes are on the crystal's structure and ground state.", "The crystal's relaxation began in space group P312 with 9 atoms in the primitive cell, and didn't keep that symmetry.", "The pattern of the opposed spins is in doubt, since the order that was lowest in rougher runs seems to lack a change of structure by which the ground state gained.", "Against the structure on which the magnetic orders were first compared, the lowest one's relaxation strains the crystal by up to 5.7% and shifts atoms by up to 0.31 Å."]}, "run_times": {"this_property": ["HSE06 single point with band energies (36 atoms, 9 k-points, bands at 5 k-points, spin-polarised): 3.6 min on 32 vCPUs (Intel Xeon)."]}}